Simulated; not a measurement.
{"subject": "A step of wet etching: the Si–Si bond of SiH(OSiH₃)₂–SiH₃, attacked in water by H₂O₂, as an oxidant, with 3 further water molecules", "context": "The cluster is a free molecule that stands for one site of silicon's native oxide, with no lattice to hold it. The etchant is met in peroxide baths. Clusters and etchants are crossed systematically, so this needn't be a workable etch, and one step's rate isn't a film's etch rate.", "cluster_smiles": "[SiH3]O[SiH:1](O[SiH3])[SiH3:2]", "etchant_smiles": "[OH:3][OH:4]", "numbered_atoms": "1 is the centre, 2 leaves it, and 3 or an atom like it attacks, and parts from 4. Protons on N, O, S and halogens are free to move, so the names are of the starting forms.", "total_charge": 0, "method": {"search": "A learned potential (OrbMol-v2), with a correction for the solvent that we fitted to DFT, searched at random for the complexes, intermediates and saddles, with protons passing directly or by way of the other molecules. It kept only paths on which the named etchant breaks the named bond, though a water may bind the centre too, and which leave the cluster's other bonds whole. So an attack by another of the molecules, on another bond or on a capping group may be faster. Most of that search ran on a quicker network that we taught to copy the potential, which then refined the lowest. All structures are closed shells, so no path by way of radicals, or of the solid's own electrons and holes, was searched.", "structures_and_vibrations": "B3LYP-D4 in PySCF, in a C-PCM continuum of water with SMD's radii (but at least 2 Å for metals), then converged the lowest candidates, followed each saddle downhill to both its ends by relaxations in short steps, and gave the vibrations, by differences of its forces. Its basis is def2-SVP on H to F, and def2-TZVP on heavier atoms without the main groups' f functions, with diffuse functions on N, chalcogens and halogens. Every structure, vibration and energy here is from DFT or beyond. ", "energies": "Final energies are single points by PySCF, in the def2-TZVPD basis with density fitting, in SMD's continuum of water at 25 °C, with SMD18's radii for Br and I and at least 2 Å for each metal. Elements past Kr have def2's scalar-relativistic core potentials, and there is no other relativity, no spin–orbit coupling and no counterpoise correction. The second continuum is C-PCM, with 1.2 times the van der Waals radii (1.32 Å for H, and at least 2.4 Å for metals) and no surface tensions. The values in a vacuum are on the same structures. There most ions with two or more negative charges don't bind their last electrons, which only the basis holds in. CCSD(T) is a composite estimate of its basis limit in a vacuum, with ωB97M-V's solvation energy added: Hartree–Fock in quadruple zeta, MP2's correlation extrapolated from triple and quadruple zeta (both by PySCF), and Psi4's DLPNO-CCSD(T) less its local MP2 in triple zeta, with its normal cut-offs, but for a tight one on pairs and looser ones on triples. The bases are jun-cc-pV(n+d)Z for H, B to F and Al to Cl, cc-pwCVnZ for the d block, and aug-cc-pwCVnZ less its highest diffuse shell for the heavier p block, with core potentials from Cu on. The d block's outer cores and the heavier p block's d shells are correlated, and other cores are frozen. On 14 small reactions of ours, the local approximation was 0.014 eV (0.6% of their mean size) from canonical CCSD(T) on average, and at most 0.04 eV (3%), and bound every complex a little too weakly.", "charges_and_bond_orders": "Charges, Wiberg's bond orders (both in intrinsic atomic orbitals) and frontier levels are ωB97M-V's in SMD. Atoms are numbered by their lines in that point's own structure, and angles are in degrees.", "free_energies": "A free energy adds to each method's energy the zero-point and thermal terms of a rigid rotor and harmonic oscillator, with Grimme's free-rotor entropy for soft modes, at 1 mol/L. Each state is the lowest arrangement that was found for it, with no symmetry number or entropy of conformers, so values are for one bond. Changes of conformer and of hydrogen bonds, the moves of protons away from an intermediate's centre or within the reactants' and products' complexes, and a metal's uptake of water are all taken to be fast.", "barriers_and_rates": "The barrier is the largest rise in free energy along the path, from the separate reactants, their complex, or any intermediate that is reached before that rise's top. B3LYP-D4, with estimated thermal terms, judges which minima off the path are so reached. But where such a minimum seemed deep enough to raise the barrier, and its way in lay within about 30 kJ/mol of that top, ωB97M-V at 25 °C settles it for all methods. Every method's barrier is along the path that is lowest by ωB97M-V, which needn't be its own lowest. Rates are Eyring's, with no tunnelling or recrossing. The continuum is that of pure water at 25 °C at every temperature, which is a rough stand-in for a hot or concentrated bath, and its own entropy is counted in the energy. Bringing molecules together costs a gas's entropy here, so a barrier from the separate reactants probably grows too fast with temperature, by roughly 15 kJ/mol in 100 K, and these rates give no reliable activation energy."}, "known_errors": "These calculations missed their check against measurements, in every method. On 31 measured rates of molecules in water, ωB97M-V's barriers are 13 kJ/mol (17%) off on average, which is over a hundredfold in rate. It orders 49 of 53 clearly different pairs of molecules' rates rightly, but its differences are about as far off as the measured ones are large. Against 19 etch rates of Si, Ge and their compounds, each taken as one site's barrier, it's 27 kJ/mol (30%) off, and orders only 16 of 21 clear pairs rightly, so it doesn't predict selectivities. Its 22 activation energies are 30 kJ/mol (51%) too low on average. No molecule tested an oxidation, fluoride's attack on Si, or any bond of Si or Ge but Si–O, and nothing tested HfO₂, ZrO₂, a low-k film or any III–V compound but AlN. For Si–Si and Si–H bonds, ωB97M-V's barriers are 4 kJ/mol (5%) off on average against five etch rates of silicon, in baths with no oxidant. In our oxidations by peroxides, ωB97M-V is on average 14 kJ/mol (about 12% of the barrier) above CCSD(T) at 100 highest saddles whose O–O is over 1.7 Å, by up to 49, but on average level with it at 292 shorter ones. So a barrier with a long O–O is probably too high, and its choice between two mechanisms with unlike O–O lengths is unreliable. The products' complex is the lowest oxidised form that was found, which may lie further steps beyond the last saddle. In our own tests, three new searches in place of the one, with an earlier and less thorough way of following them up, moved 102 barriers by 4 kJ/mol (6%) on average, 13 of them by over 10, and by at most 26. Converging and vibrating the structures again in a triple-zeta basis on every atom moved 21 smaller cases' barriers by 1.2 kJ/mol (1.4%) on average, and by at most 4. The forces leave out the grid's response. Adding it, on a finer grid, moved 34 structures' free energies by 0.3 kJ/mol on average (0.4% of a typical barrier), and by at most 3.", "separate_reactants": {"about": "The zero of every level is the cluster alone at 1 mol/L, and the etchant together with its waters at 1 mol/L, each in the continuum.", "cluster": {"centre": "Si3", "centre's_charge": 1.24, "centre's_neighbours": [{"atoms": "Si3–Si4", "group": "SiH₃, which leaves", "length_ang": 2.351, "bond_order": 0.93, "charge": 0.31}, {"atoms": "Si3–O2", "group": "O(Si)", "length_ang": 1.641, "bond_order": 0.73, "charge": -1.01, "hydrogen_bonds_accepted": 0, "angle_from_the_leaving_atom": 110}, {"atoms": "Si3–O5", "group": "O(Si)", "length_ang": 1.641, "bond_order": 0.73, "charge": -1.01, "hydrogen_bonds_accepted": 0, "angle_from_the_leaving_atom": 110}, {"atoms": "Si3–H10", "group": "H", "length_ang": 1.479, "bond_order": 0.88, "charge": -0.18, "angle_from_the_leaving_atom": 114}], "highest_filled_eV": -9.711, "lowest_empty_eV": 0.897}, "etchant_with_its_waters": {"molecules": "H₂O₂ + 3 H₂O", "highest_filled_eV": -10.452}}, "mechanism": "oxidation in several steps", "lowest_path_found": [{"point": "the reactants' complex", "molecules": "Si₄H₁₀O₂ + H₂O₂ + 3 H₂O", "free_energy_at_25_C_kJ_per_mol": {"ωB97M-V": 34.0, "PBE0-D3(BJ)": 36.2, "r²SCAN-D4": 32.0, "LC-ωPBE-D3(BJ)": 36.9, "ωB97M-V in C-PCM": 36.4}, "energy_without_thermal_terms_by_ωB97M-V_kJ_per_mol": -28.5, "centre": "Si3", "centre's_charge": 1.23, "centre's_neighbours": [{"atoms": "Si3–Si6", "group": "SiH₃, which leaves", "length_ang": 2.354, "bond_order": 0.93, "charge": 0.32}, {"atoms": "Si3–O2", "group": "O(Si)", "length_ang": 1.631, "bond_order": 0.75, "charge": -1.0, "hydrogen_bonds_accepted": 0, "angle_from_the_leaving_atom": 113}, {"atoms": "Si3–O4", "group": "O(Si)", "length_ang": 1.659, "bond_order": 0.69, "charge": -1.0, "hydrogen_bonds_accepted": 1, "angle_from_the_leaving_atom": 111}, {"atoms": "Si3–H15", "group": "H", "length_ang": 1.484, "bond_order": 0.86, "charge": -0.19, "angle_from_the_leaving_atom": 112}]}, {"point": "saddle 1", "what": "Between the two ends of its descents, Si3–O7 forms and H22 moves from O7 to O10.", "unstable_mode_per_cm": "406i", "that_mode_mostly_changes": ["O7–H22", "O10–H22"], "free_energy_at_25_C_kJ_per_mol": {"ωB97M-V": 64.9, "PBE0-D3(BJ)": 62.6, "r²SCAN-D4": 51.4, "LC-ωPBE-D3(BJ)": 65.8, "ωB97M-V in C-PCM": 68.8}, "energy_without_thermal_terms_by_ωB97M-V_kJ_per_mol": 8.3, "note": "By ωB97M-V, with the thermal terms, it lies under a neighbouring minimum, and so is no barrier from that side.", "centre": "Si3", "centre's_charge": 1.18, "centre's_neighbours": [{"atoms": "Si3–Si6", "group": "SiH₃, which leaves", "length_ang": 2.354, "bond_order": 0.91, "charge": 0.32}, {"atoms": "Si3–O2", "group": "O(Si)", "length_ang": 1.701, "bond_order": 0.65, "charge": -0.99, "hydrogen_bonds_accepted": 1, "angle_from_the_leaving_atom": 119}, {"atoms": "Si3–O4", "group": "O(Si)", "length_ang": 1.737, "bond_order": 0.56, "charge": -1.03, "hydrogen_bonds_accepted": 0, "angle_from_the_leaving_atom": 91}, {"atoms": "Si3–O7", "group": "O(O)", "length_ang": 1.972, "bond_order": 0.37, "charge": -0.46, "hydrogen_bonds_accepted": 1, "angle_from_the_leaving_atom": 87}, {"atoms": "Si3–H15", "group": "H", "length_ang": 1.483, "bond_order": 0.85, "charge": -0.2, "angle_from_the_leaving_atom": 125}], "other_changing_bonds": [{"atoms": "O7–H22", "length_ang": 1.264, "bond_order": 0.37}, {"atoms": "O10–H22", "length_ang": 1.159, "bond_order": 0.47}]}, {"point": "intermediate 1", "what": "an adduct", "molecules": "Si₄H₁₁O₄⁻ + H₃O⁺ + 2 H₂O", "free_energy_at_25_C_kJ_per_mol": {"ωB97M-V": 69.4, "PBE0-D3(BJ)": 67.3, "r²SCAN-D4": 55.5, "LC-ωPBE-D3(BJ)": 71.7, "ωB97M-V in C-PCM": 75.9}, "energy_without_thermal_terms_by_ωB97M-V_kJ_per_mol": 6.9, "centre": "Si3", "centre's_charge": 1.19, "centre's_neighbours": [{"atoms": "Si3–Si6", "group": "SiH₃, which leaves", "length_ang": 2.359, "bond_order": 0.89, "charge": 0.3}, {"atoms": "Si3–O2", "group": "O(Si)", "length_ang": 1.708, "bond_order": 0.64, "charge": -0.99, "hydrogen_bonds_accepted": 1, "angle_from_the_leaving_atom": 120}, {"atoms": "Si3–O4", "group": "O(Si)", "length_ang": 1.755, "bond_order": 0.53, "charge": -1.03, "hydrogen_bonds_accepted": 0, "angle_from_the_leaving_atom": 90}, {"atoms": "Si3–O7", "group": "O(O)", "length_ang": 1.892, "bond_order": 0.43, "charge": -0.49, "hydrogen_bonds_accepted": 1, "angle_from_the_leaving_atom": 87}, {"atoms": "Si3–H15", "group": "H", "length_ang": 1.487, "bond_order": 0.85, "charge": -0.21, "angle_from_the_leaving_atom": 126}]}, {"point": "saddle 2", "what": "Between the two ends of its descents, Si6–O7 forms, Si3–Si6 breaks, O7–O8 breaks and H26 moves from O10 to O8.", "unstable_mode_per_cm": "486i", "that_mode_mostly_changes": ["O7–O8", "Si6–O7"], "free_energy_at_25_C_kJ_per_mol": {"ωB97M-V": 107.0, "PBE0-D3(BJ)": 91.8, "r²SCAN-D4": 55.6, "LC-ωPBE-D3(BJ)": 128.2, "ωB97M-V in C-PCM": 110.1}, "energy_without_thermal_terms_by_ωB97M-V_kJ_per_mol": 41.5, "centre": "Si3", "centre's_charge": 1.32, "centre's_neighbours": [{"atoms": "Si3–Si6", "group": "SiH₃, which leaves", "length_ang": 2.437, "bond_order": 0.68, "charge": 0.33}, {"atoms": "Si3–O2", "group": "O(Si)", "length_ang": 1.703, "bond_order": 0.62, "charge": -0.99, "hydrogen_bonds_accepted": 1, "angle_from_the_leaving_atom": 117}, {"atoms": "Si3–O4", "group": "O(Si)", "length_ang": 1.72, "bond_order": 0.56, "charge": -1.02, "hydrogen_bonds_accepted": 0, "angle_from_the_leaving_atom": 86}, {"atoms": "Si3–O7", "group": "O(O)", "length_ang": 1.759, "bond_order": 0.59, "charge": -0.55, "hydrogen_bonds_accepted": 1, "angle_from_the_leaving_atom": 73}, {"atoms": "Si3–H15", "group": "H", "length_ang": 1.49, "bond_order": 0.82, "charge": -0.23, "angle_from_the_leaving_atom": 133}], "other_changing_bonds": [{"atoms": "Si6–O7", "length_ang": 2.556, "bond_order": 0.17}, {"atoms": "O7–O8", "length_ang": 1.652, "bond_order": 0.76}, {"atoms": "O8–H26", "length_ang": 1.504, "bond_order": 0.2}, {"atoms": "O10–H26", "length_ang": 1.039, "bond_order": 0.63}]}, {"point": "the products' complex", "molecules": "Si₄H₁₀O₃ + 4 H₂O", "free_energy_at_25_C_kJ_per_mol": {"ωB97M-V": -518.9, "PBE0-D3(BJ)": -494.5, "r²SCAN-D4": -509.6, "LC-ωPBE-D3(BJ)": -506.5, "ωB97M-V in C-PCM": -519.8}, "energy_without_thermal_terms_by_ωB97M-V_kJ_per_mol": -583.4, "centre": "Si3", "centre's_charge": 1.68, "centre's_neighbours": [{"atoms": "Si3–Si6", "group": "SiH₃(O), which leaves", "length_ang": 3.085, "bond_order": 0, "charge": 1.02}, {"atoms": "Si3–O2", "group": "O(Si)", "length_ang": 1.622, "bond_order": 0.75, "charge": -1.01, "hydrogen_bonds_accepted": 0}, {"atoms": "Si3–O4", "group": "O(Si)", "length_ang": 1.632, "bond_order": 0.73, "charge": -1.01, "hydrogen_bonds_accepted": 1}, {"atoms": "Si3–O7", "group": "O(Si)", "length_ang": 1.639, "bond_order": 0.71, "charge": -1.01, "hydrogen_bonds_accepted": 1}, {"atoms": "Si3–H15", "group": "H", "length_ang": 1.462, "bond_order": 0.85, "charge": -0.18}]}], "barrier": {"at_25_C_kJ_per_mol": {"ωB97M-V": 107.0, "PBE0-D3(BJ)": 91.8, "r²SCAN-D4": 55.6, "LC-ωPBE-D3(BJ)": 128.2, "ωB97M-V in C-PCM": 110.1}, "range_over_the_methods_kJ_per_mol": 72.6, "that_range_as_percent_of_ωB97M-V's_barrier": 68, "by_ωB97M-V_it_runs": "from the separate reactants to saddle 2", "its_parts_by_ωB97M-V_kJ_per_mol": {"energy_in_a_vacuum": -8.4, "the_continuum": 49.9, "zero_point_energy": 4.1, "thermal_enthalpy": -5.1, "minus_T_times_entropy": 66.5}, "the_same_rise_by_the_structures'_B3LYP-D4_kJ_per_mol": 95.3}, "rates": [{"celsius": 25, "barrier_by_ωB97M-V_kJ_per_mol": 107.0, "log10_of_the_rate_per_second_with_1_mol_per_L_of_etchant": {"ωB97M-V": -5.9, "PBE0-D3(BJ)": -3.3, "r²SCAN-D4": 3.0, "LC-ωPBE-D3(BJ)": -9.7, "ωB97M-V in C-PCM": -6.5}, "log10_of_the_dilute_rate_constant_from_the_separate_reactants_by_ωB97M-V_L_per_mol_s": -5.9}, {"celsius": 80, "barrier_by_ωB97M-V_kJ_per_mol": 119.1, "log10_of_the_rate_per_second_with_1_mol_per_L_of_etchant": {"ωB97M-V": -4.7, "PBE0-D3(BJ)": -2.5, "r²SCAN-D4": 2.9, "LC-ωPBE-D3(BJ)": -7.9, "ωB97M-V in C-PCM": -5.2}}], "net_reaction": {"about": "That bond's reaction with the neutral reagent, between separate molecules in the continuum with no explicit water, each at 1 mol/L but for water, which is pure. The path's own products may differ from these, as by taking up water. Against eight measured equilibria, ωB97M-V's net reactions are 28 kJ/mol (109%) too favourable for the four in which HF replaces a borate's OH, and 6 (47%) off on average for the rest.", "smiles": "OO + [SiH3]O[SiH]([SiH3])O[SiH3] >> O + [SiH3]O[SiH](O[SiH3])O[SiH3]", "free_energy_at_25_C_kJ_per_mol": {"ωB97M-V": -552.4, "PBE0-D3(BJ)": -525.6, "r²SCAN-D4": -540.8, "LC-ωPBE-D3(BJ)": -540.3, "CCSD(T)": -562.0, "ωB97M-V in C-PCM": -553.8}, "energy_without_thermal_terms_by_ωB97M-V_kJ_per_mol": -570.7}, "other_saddles_or_held_points": {"about": "These are the structures' own B3LYP-D4 energies, with no thermal terms, above the reactants' complex. None is on the paths above.", "list": [{"between": ["intermediate 1", "a side reaction's product"], "is_a_saddle": true, "energy_kJ_per_mol": 50.1, "changing_bonds_ang": ["O–H 1.58", "O–H 1.22", "O–H 1.20"]}]}, "starts_in_the_search": 8225, "series": ["SiH–SiH₃, with SiH₃ or OSiH₃ on the centre, in which what changes is the number of OSiH₃ groups on the centre", "SiH(OSiH₃)₂–SiH₃ with each etchant"], "structures_ang": {"the separate cluster": ["Si -0.130 -2.521 0.706", "O -0.187 -1.541 -0.617", "Si -0.222 -0.019 -1.230", "Si -2.047 1.151 -0.322", "O 1.175 0.759 -0.861", "Si 2.127 1.476 0.278", "H 1.213 -2.439 1.330", "H -1.158 -2.097 1.688", "H -0.397 -3.907 0.261", "H -0.267 -0.149 -2.703", "H -3.322 0.463 -0.657", "H -2.097 2.537 -0.858", "H -1.918 1.218 1.158", "H 3.106 2.340 -0.419", "H 1.288 2.294 1.187", "H 2.836 0.436 1.060"], "the reactants' complex": ["Si -1.445 2.832 -1.385", "O 0.039 2.305 -0.908", "Si 1.110 1.770 0.200", "O 1.518 0.223 -0.236", "Si 2.674 -0.924 0.093", "Si 0.251 1.831 2.391", "O -1.736 -0.032 0.806", "O -2.514 -0.483 -0.323", "O -0.401 -0.896 -1.982", "O -0.096 -3.411 -0.863", "O -0.737 -2.397 1.600", "H -1.958 1.935 -2.444", "H -1.298 4.203 -1.930", "H -2.380 2.857 -0.237", "H 2.339 2.591 0.062", "H 2.312 -1.648 1.333", "H 2.713 -1.855 -1.054", "H 3.988 -0.260 0.268", "H 0.049 0.462 2.929", "H -1.030 2.580 2.444", "H 1.229 2.528 3.271", "H -1.360 -0.886 1.161", "H -1.823 -0.596 -1.026", "H -0.365 -0.617 -2.910", "H 0.301 -0.394 -1.519", "H -0.779 -4.023 -1.176", "H -0.219 -2.592 -1.396", "H -0.476 -2.817 0.742", "H 0.092 -2.287 2.090"], "saddle 1": ["Si 1.854 -2.061 0.256", "O 0.893 -0.719 0.059", "Si -0.058 0.060 1.235", "O -0.184 -1.345 2.250", "Si 0.028 -1.816 3.797", "Si -2.394 0.139 0.958", "O 0.016 1.646 0.066", "O 1.379 2.028 -0.243", "O -0.372 -0.840 -2.462", "O -0.986 1.694 -2.138", "O 0.518 3.310 -3.598", "H 1.049 -3.303 0.311", "H 2.685 -1.945 1.478", "H 2.735 -2.109 -0.934", "H 0.720 0.886 2.190", "H -1.271 -1.863 4.518", "H 0.932 -0.882 4.523", "H 0.628 -3.175 3.823", "H -2.834 -1.129 0.308", "H -3.028 0.185 2.305", "H -2.952 1.266 0.163", "H -0.537 1.695 -1.069", "H 1.755 1.182 -0.561", "H 0.064 -0.853 -1.581", "H -1.120 -1.452 -2.383", "H -0.835 0.745 -2.431", "H -0.419 2.284 -2.720", "H 0.285 3.330 -4.540", "H 1.451 3.041 -3.579"], "intermediate 1": ["Si 1.837 -2.073 0.264", "O 0.895 -0.724 0.039", "Si -0.039 0.091 1.214", "O -0.184 -1.340 2.222", "Si 0.022 -1.801 3.769", "Si -2.388 0.158 1.000", "O -0.005 1.618 0.098", "O 1.352 2.040 -0.219", "O -0.311 -0.802 -2.483", "O -1.001 1.660 -2.183", "O 0.465 3.287 -3.586", "H 1.025 -3.310 0.328", "H 2.666 -1.951 1.486", "H 2.726 -2.149 -0.921", "H 0.773 0.857 2.196", "H -1.271 -1.799 4.505", "H 0.962 -0.895 4.486", "H 0.575 -3.180 3.809", "H -2.845 -1.115 0.372", "H -2.995 0.210 2.360", "H -2.983 1.272 0.212", "H -0.624 1.694 -1.190", "H 1.736 1.220 -0.587", "H 0.113 -0.829 -1.593", "H -1.048 -1.430 -2.434", "H -0.802 0.699 -2.455", "H -0.429 2.274 -2.754", "H 0.373 3.178 -4.547", "H 1.409 3.142 -3.408"], "saddle 2": ["Si 0.871 -1.193 2.227", "O 0.676 -0.194 0.909", "Si 0.554 -0.636 -0.731", "O 0.813 -2.316 -0.468", "Si 1.721 -3.584 -0.954", "Si -1.660 -1.274 -1.525", "O -0.209 0.822 -1.352", "O 0.667 2.222 -1.398", "O -1.342 3.293 1.846", "O 0.909 2.401 1.105", "O -2.380 2.338 -0.430", "H -0.264 -2.134 2.357", "H 2.147 -1.941 2.161", "H 0.898 -0.288 3.400", "H 1.846 -0.364 -1.422", "H 1.000 -4.375 -1.985", "H 3.013 -3.125 -1.530", "H 1.996 -4.460 0.212", "H -1.421 -2.138 -2.717", "H -2.244 -2.136 -0.457", "H -2.706 -0.289 -1.904", "H -1.848 2.996 1.040", "H 1.467 1.906 -1.858", "H -1.398 4.261 1.855", "H 0.022 2.815 1.458", "H 0.879 2.472 0.070", "H 0.825 1.403 1.218", "H -3.171 1.780 -0.377", "H -1.664 1.741 -0.749"], "the products' complex": ["Si -0.072 -3.121 -2.671", "O -0.485 -1.637 -2.080", "Si -0.259 -0.364 -1.101", "O 1.064 -0.585 -0.173", "Si 1.645 -1.577 1.027", "Si -2.905 -1.138 0.283", "O -1.575 -0.229 -0.133", "O 0.209 3.643 -0.576", "O 2.377 2.119 0.212", "O 1.143 1.763 2.653", "O -1.231 2.276 1.360", "H 1.401 -3.282 -2.624", "H -0.718 -4.168 -1.846", "H -0.551 -3.208 -4.068", "H -0.090 0.867 -1.871", "H 1.773 -2.953 0.490", "H 2.966 -1.056 1.432", "H 0.706 -1.575 2.171", "H -3.596 -0.412 1.370", "H -3.795 -1.283 -0.892", "H -2.465 -2.473 0.749", "H 2.203 1.245 -0.177", "H -0.065 3.375 -1.466", "H 2.042 2.025 1.137", "H 1.031 3.122 -0.395", "H 0.241 1.946 2.285", "H 1.280 2.437 3.335", "H -1.460 1.433 0.929", "H -0.813 2.809 0.641"]}, "run_times": ["search by a learned potential (OrbMol-v2) plus a model of solvation (29 atoms): 974 s on 32 vCPUs (Intel Xeon).", "convergence of saddles, with the descents to their ends, by B3LYP-D4 in C-PCM water, in PySCF, 5 runs (29 atoms): 409 to 1,192 s each on 8 vCPUs (AMD EPYC).", "relaxation of the lowest candidates by B3LYP-D4 in C-PCM water, in PySCF, 5 runs (17 to 29 atoms): 50 to 573 s each on 8 vCPUs (AMD EPYC, Intel Xeon).", "vibrations by B3LYP-D4 in C-PCM water, in PySCF, 5 runs (29 atoms): 554 to 740 s each on 32 vCPUs (AMD EPYC).", "search by a learned potential (OrbMol-v2) plus a model of solvation, 3 runs (13 to 17 atoms): 121 to 221 s each on 16 vCPUs (AMD EPYC).", "relaxation of the lowest candidates by B3LYP-D4 in C-PCM water, in PySCF, 4 runs (3 to 16 atoms): 17 to 212 s each on 4 vCPUs (AMD EPYC).", "vibrations by B3LYP-D4 in C-PCM water, in PySCF, 2 runs (16 to 17 atoms): 169 to 191 s each on 16 vCPUs (AMD EPYC).", "vibrations by B3LYP-D4 in C-PCM water, in PySCF, 3 runs (3 to 13 atoms): 7 to 184 s each on 4 vCPUs (AMD EPYC, Intel Xeon).", "search by a learned potential (OrbMol-v2) plus a model of solvation, 2 runs (3 to 4 atoms): 10 to 60 s each on 4 vCPUs (AMD EPYC).", "def2-TZVPD single points in PySCF, in four functionals in SMD water, and in ωB97M-V also in C-PCM and a vacuum, 10 runs (3 to 29 atoms): 18 to 1,425 s each on 4 vCPUs (AMD EPYC, Intel Xeon)."]}